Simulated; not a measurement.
{"formula": "Gd0.5Ho1.5Ti2O7", "space_group": "Fd-3m", "property": "random alloy", "of": {"alloy": "(Gd1-xHox)2Ti2O7", "x": 0.75}, "method": {"name": "r²SCAN on a special quasirandom cell of 88 atoms, at 0 K and without the entropy of mixing; the gap is HSE06's without spin–orbit coupling, from that cell's highest filled level to its lowest empty one", "program": "Our DFT code, and icet 4.0 for the arrangement"}, "notes": ["The gap is that of one small arrangement, whose outermost levels may lie on a few atoms, so it can differ in a larger cell.", "Real 4f levels can lie within the gap, and absorb light below it.", "In our tests two codes' mixing energies differed by up to 1.3 meV per atom, which here would be 0.04 eV in the interaction parameter.", "Holding 4f in the core leaves false steps in volume: in our tests on insulators it was about 2% too large with Pr or Nd and 1 to 2% too small with Dy to Tm, against about 0.5% too large with La, Y or Lu. So the end members' difference in size, and the mixing energy that comes from it, can be far off where that difference is small.", "All these orders and moments are of the electrons outside the 4f shells of Ho, which are held in the core. Real 4f moments add to or oppose them, and can outweigh them.", "r²SCAN can choose the wrong magnetic order for an end member, or give one to a crystal that really has none.", "The cell holds only 4 Gd atoms, so it is a rough stand-in for a random alloy.", "The distances are means over each shared site's 8 nearest atoms.", "Ho is calculated as trivalent, with its 4f electrons held in the core, so their moment and levels are left out. Its PAW file is pslibrary's, regenerated with an added f projector that was set by agreement with VASP.", "Holding 4f in the core leaves false steps in formation energy from one lanthanide to the next. In our tests against measurement, and relative to La₂O₃, the sesquioxides in plain r²SCAN are bound too weakly by 0.4 eV for each Pr, 0.25 for Nd and 0.1 for Sm, and too strongly by up to 0.1 for Tb to Er and 0.2 for Tm. Gd's and Lu's, with 4f in the valence, are 0.15 and 0.2 too weak on that scale. The steps are smaller in alloys. A frozen 4f shell overstates the lanthanides' contraction. In our r²SCAN tests against measured cells, insulators' volumes were typically 2% too large with Pr or Nd and 1 to 2% too small with Dy to Tm, against 0.5% too large with Y, La or Lu."], "caution": "Some of these results are doubtful; see the notes after them.", "values": {"band_gap_eV": 4.46, "mixing_energy_meV_per_atom": 0.4, "interaction_parameter_eV_per_shared_site": 0.012, "formation_energy_eV_per_atom": -3.653, "net_spin_moment_without_the_4f_moments_of_Ho_μB_per_atom": 0.0, "mean_sizes_of_spin_moments_in_atomic_spheres_without_the_4f_moments_of_Ho_μB": {"Gd": 6.83}, "density_g_per_cm3": 6.91, "volume_Å3_per_atom": 11.66, "volume_above_vegards_law_percent": 0.1, "mean_nearest_neighbour_distances_Å": {"Gd–O": 2.43, "Ho–O": 2.39}}, "structure": {"origin_choice": 2, "cell": {"a": 10.087}, "sites": [[{"Gd": 0.25, "Ho": 0.75}, "16c", 0, 0, 0], ["Ti", "16d", 0.5, 0.5, 0.5], ["O", "8a", 0.125, 0.125, 0.125], ["O", "48f", 0.42, 0.125, 0.125]], "relaxed_in": "r²SCAN", "starting_structure": "one between the relaxed Gd2Ti2O7 and Ho2Ti2O7, both begun in the structure of Gd2Ti2O7, which is a calculated one from the Materials Project"}, "ground_state": {"method": "r²SCAN", "program": "our DFT code", "energy_above_hull_meV_per_atom": 11}, "notes_on_the_results": {"notes": ["By a learned potential, Gd2Ti2O7 would distort in this structure and gain 2 meV per atom. Its energy and volume leave that out, while the alloy's cell was free to distort, so the mixing energy may be too low, and the departure from Vegard's law may be the distortion's.", "By a learned potential, Ho2Ti2O7 would distort in this structure and gain 1 meV per atom. Its energy and volume leave that out, while the alloy's cell was free to distort, so the mixing energy may be too low, and the departure from Vegard's law may be the distortion's.", "Among measured and predicted phases the hull is of Ho2Ti2O7 (P2_1) and Gd2Ti2O7 (Fd-3m), and lies 11 meV per atom below the end members in this structure, from which the mixing energy is taken.", "The cell's spins were started in the antiferromagnetic order that was found for Gd2Ti2O7. No other start was tried, so a lower state may exist, and a real alloy's spins may be disordered. The mixing energy is taken from each end member's own lowest state, which for Ho2Ti2O7 has no moments.", "The structure is the supercell's average, in Gd2Ti2O7's symmetry, and the atoms lie up to 0.10 Å from its sites. A learned potential took the relaxation's first steps, and DFT finished it.", "The formation energy is relative to ferromagnetic hcp Gd, hcp Ho (taken without spin, though weak 5d moments would lower that metal by about 20 meV per atom in r²SCAN with 4f frozen), ω-Ti (lower in r²SCAN than its usual form) and O₂ molecules."], "on_the_method": {"known_error": "In our tests on 35 oxides of early transition metals to which it gave over 4 eV, HSE06's gap was always wider than the measured one, mostly an edge of absorption, by 1.0 eV on average."}}, "run_times": {"this_property": ["Our DFT code, r²SCAN single point, 4 runs (22 atoms, 4×4×4 k-mesh, spin-polarised): from 10 s to 14 s (both of those: light settings) on 4 vCPUs (AMD EPYC), summing to 47 s.", "Our DFT code, r²SCAN single point, 5 runs (spin-polarised): from 10 s (22 atoms, 6×6×6 k-mesh) to 22 s (44 atoms, 32 k-points, light settings) on 16 vCPUs (AMD EPYC), summing to 80 s.", "Our DFT code, r²SCAN relaxation (22 atoms, 4×4×4 k-mesh, spin-polarised, 5 steps): 10 s on 16 vCPUs (AMD EPYC).", "Our DFT code, r²SCAN single point with band energies, 2 runs (22 atoms, 6×6×6 k-mesh, spin-polarised): 20 s (bands at 8 k-points) and 26 s (bands at 51 k-points) on 16 vCPUs (AMD EPYC).", "The learned potential PET-OMat, first guess at the structure, which DFT may not use (22 atoms): 7 s on 4 vCPUs (Intel Xeon).", "Our DFT code, r²SCAN single point, 2 runs (22 atoms): 16 s (6×6×6 k-mesh) and 17 s (4×4×4 k-mesh, spin-polarised) on 4 vCPUs (Intel Xeon).", "Our DFT code, r²SCAN single point (88 atoms, 45 k-points, spin-polarised): 3.9 min on 16 vCPUs (Intel Xeon).", "Our DFT code, r²SCAN relaxation (22 atoms, 4×4×4 k-mesh, 6 steps): 21 s on 4 vCPUs (Intel Xeon).", "Our DFT code, r²SCAN relaxation (88 atoms, 12 k-points, spin-polarised, 7 steps): 4.0 min on 16 vCPUs (Intel Xeon).", "Our DFT code, r²SCAN single point with band energies, 2 runs (22 atoms, 4×4×4 k-mesh): 6 s (bands at 5 k-points) and 19 s (bands at 20 k-points) on 4 vCPUs.", "Our DFT code, r²SCAN single point with band energies, 2 runs (88 atoms, 45 k-points, spin-polarised): 6.3 min (bands at 14 k-points) and 7.5 min (bands at 36 k-points) on 16 vCPUs (Intel Xeon).", "The learned potential PET-OMat, relaxations of the shaken end members, with the choice of their supercell (88 atoms): 1.9 min on 4 vCPUs (AMD EPYC).", "icet and the learned potential PET-OMat, search for a special quasirandom structure, and its relaxation to start DFT from (88 atoms): 2.1 min on 4 vCPUs (AMD EPYC).", "Our DFT code, HSE06 single point with band energies (88 atoms, 8 k-points, bands at 1 k-point, spin-polarised): 2.4 h on 32 vCPUs (Intel Xeon).", "Together these used 85 vCPU-hours.", "Its runs, timed or not, include those on its pure end members."]}}